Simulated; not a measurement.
{"formula": "Pd2Se3", "space_group": "Pbcn", "property": "electric field gradients and quadrupole couplings", "method": {"name": "r²SCAN", "program": "dft", "known_error": "In our tests on 74 crystals, 83 quadrupole couplings of various elements lay typically 10% from the measured ones, and within 25% four times in five, though small ones can be far off."}, "notes": ["The gradients are for atoms at rest. Vzz is the tensor's principal value of largest size. A site's number counts its element's sites in the structure's order."], "values": {"sites": {"Pd": {"Vzz_1e21_V_per_m2": null}, "Se1": {"Vzz_1e21_V_per_m2": -15.8, "asymmetry": 0.19, "Vzz_axis": "at 82° to its shortest bond (to Pd)"}, "Se2": {"Vzz_1e21_V_per_m2": -14.9, "asymmetry": 0.27, "Vzz_axis": "at 69° to its shortest bond (to Pd)"}}}, "structure": {"cell": {"a": 9.044, "b": 6.555, "c": 6.661}, "sites": [["Pd", "8d", 0.1048, 0.2462, 0.034], ["Se", "4c", 0, 0.5455, 0.25], ["Se", "8d", 0.1546, 0.1078, 0.3914]], "relaxed_in": "r²SCAN", "starting_structure": "a calculated one from the Alexandria database"}, "ground_state": {"method": "r²SCAN", "program": "dft", "energy_above_hull_meV_per_atom": 62, "magnetic_order": "none"}, "notes_on_the_results": {"notes": ["In 10²¹ V/m², Vzz comes out as −1.17 (asymmetry 0.25) at Pd. That isn't given as a value, since it's what is left of large parts that cancel, on which our codes have disagreed.", "By Löwdin's projections, Se1's p orbital along the axis of Vzz holds 1.54 electrons, and the two across it 1.38 each on average; Se2's p orbital along the axis of Vzz holds 1.55 electrons, and the two across it 1.39 each on average. These counts move charge from anions to cations, so they compare only between sites with like neighbours, and to about 0.03 electron. In our tests an imbalance of under 0.2 electron followed the gradient poorly.", "The remaining notes are on the crystal's structure and ground state.", "Another structure of this formula, one from OQMD in space group Pmmn, lies 52 meV per atom below the crystal."]}, "run_times": {"this_property": ["r²SCAN single point with electric field gradients, 2 runs (20 atoms): 26 s (240 k-points) and 57 s (480 k-points) on 16 vCPUs (Intel Xeon).", "r²SCAN single point (20 atoms, 240 k-points): 57 s on 16 vCPUs (AMD EPYC).", "Together these used 37 vCPU-minutes."]}}